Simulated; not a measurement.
{"formula": "TlMoCl5", "space_group": "P-1", "property": "magnetic ground state among collinear orders", "method": {"name": "r²SCAN+U+rVV10 (U = 2.7 eV on Mo)", "program": "dft", "known_error": "On oxides and halides with a U in our tests, it told rightly whether a magnet has a net moment or is an antiferromagnet in 158 of 184, missed measured ordered moments by 0.3 μB on average, and gave an order to 10 of 11 that really have none. Its competing phases and elements may have used any of our builds. Put on one zero, their energies agreed within 0.13 meV per atom in nine of ten, but about one magnetic run in fifty ended in another state."}, "notes": ["The moments are spins alone, and a site's is that within a sphere whose radius is about 0.4 of its atom's shortest bond. That holds only a third to three quarters of a 4d or 5d ion's spin.", "A label such as Mo1 counts that element's sites, in the structure's order.", "The values with spin–orbit coupling rest on a further run, with no atom moved and the spins started along c. All the others leave it out.", "With a U, an order of the d orbitals can distort a crystal far more than it really does."], "caution": "Some of these results are doubtful; see the notes after them.", "values": {"magnetic_order": "ferromagnetic", "kind_of_order_is_decided_in_this_method": false, "net_moment_μB_per_formula_unit": 2.0, "magnetisation_T": 0.13, "site_moments_μB": {"Mo1": 1.43, "Mo2": 1.44}, "with_spin_orbit": {"sizes_of_spin_moments_μB": {"Mo": 1.43}, "net_spin_moment_μB_per_formula_unit": 2.0}, "without_it_on_the_same_k_points": {"sizes_of_spin_moments_μB": {"Mo": 1.43}, "net_spin_moment_μB_per_formula_unit": 2.0}, "list_of_orders": [{"order": "parallel spins", "energy_meV_per_magnetic_atom": 0}, {"order": "spins opposed in none of the Mo1–Mo2 pairs at 4.58 Å, none at 6.33 Å and all of the Mo1–Mo1 pairs at 6.89 Å", "energy_meV_per_magnetic_atom": 0.8}, {"order": "spins opposed in none of the Mo1–Mo2 pairs at 4.58 Å, all at 6.33 Å and none of the Mo1–Mo1 pairs at 6.89 Å", "energy_meV_per_magnetic_atom": 2.3}, {"order": "spins opposed in all of the Mo1–Mo2 pairs at 4.58 Å, none at 6.33 Å and all of the Mo1–Mo1 pairs at 6.89 Å", "energy_meV_per_magnetic_atom": 4.3}]}, "structure": {"cell": {"a": 6.615, "b": 6.885, "c": 8.845, "alpha": 77.97, "beta": 70.95, "gamma": 73.16}, "sites": [["Tl", "2i", 0.1567, 0.5345, 0.7239], ["Mo", "1a", 0, 0, 0], ["Mo", "1f", 0.5, 0, 0.5], ["Cl", "2i", 0.1296, 0.0402, 0.6996], ["Cl", "2i", 0.2466, 0.1749, 0.0196], ["Cl", "2i", 0.2548, 0.6831, 0.0228], ["Cl", "2i", 0.3455, 0.3089, 0.3587], ["Cl", "2i", 0.3815, 0.8075, 0.3689]], "relaxed_in": "r²SCAN+U+rVV10 (U = 2.7 eV on Mo)", "starting_structure": "a calculated one from the Alexandria database"}, "ground_state": {"method": "r²SCAN+U+rVV10", "program": "dft", "energy_above_hull_meV_per_atom": 62}, "notes_on_the_results": {"notes": ["By their coarse meshes of k-points, the list's energies can be several meV off.", "The crystal's relaxation began in space group C2/c with 14 atoms in the primitive cell, and didn't keep that symmetry.", "The magnetic order is undecided, since the lowest states are too close to rank with confidence. One of them has opposed spins and no net moment, and the values are for another.", "This is the lowest state found from 27 collinear starts. The list's distances and energies, per Mo, are from rougher runs with fewer k-points, on one structure close to the final one. With the two compared states relaxed and with the full k-points, the best other state lies 0.8 meV per Mo higher. The gap depends on the order: in r²SCAN+U+rVV10 and on the same k-points, another state, with opposed spins and no net moment, has a gap that is 0.39 eV wider. The list leaves out further states, from +4.7 up.", "Parallel spins gain 385 meV per Mo by a distortion that changes the crystal's symmetry, to which an opposed order led, and the comparison allows for that.", "The electrons with a U may settle in several states, and this is the lowest that a search found in this cell. The orbitals with a U have less symmetry than the starting structure, and the atoms were free to follow.", "The gap in r²SCAN+U+rVV10 may be too narrow, but a U on Mo or W can also open a gap in a crystal that is really a metal."]}}